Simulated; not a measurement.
{"formula": "C13H12MnN8", "space_group": "P-1", "property": "magnetic ordering temperature, exchange couplings and magnons", "method": {"name": "r²SCAN linear response, with a classical Monte Carlo", "program": "The DFT code and UppASD 6.0.2"}, "notes": ["The spins are turned slightly, with all the electrons free to relax, and the energy is mapped on E = −Σ J e·e over pairs of unit vectors, so a positive J favours parallel spins.", "The magnons are from linear spin-wave theory without anisotropy.", "The Curie–Weiss temperature is much rougher than an ordering temperature, and can have the wrong sign where couplings compete.", "A coupling's neighbours are the number of such pairs that an atom of its first site has, on average.", "With the same couplings, quantum spins S would have mean-field and Curie–Weiss temperatures (S + 1)/S times as large as these classical ones.", "The remaining notes are on the crystal's structure and ground state.", "r²SCAN makes azides too stable beside N₂. So an azide can seem stable though the real one would release energy by giving off N₂.", "Without a U, the gap in r²SCAN+rVV10 of a compound with moments on an open d shell can be several times too narrow.", "r²SCAN+rVV10 can choose the wrong magnetic order, or give one to a crystal that really has none."], "caution": "Some of these results are doubtful; see the notes after them.", "values": {"neel_temperature_K": 10, "mean_field_temperature_K": 157, "curie_weiss_temperature_K": -88, "model_keeps_the_order": true, "magnon_bandwidth_meV": 15, "fastest_magnon_speed_km_per_s": 6.6, "slowest_magnon_speed_km_per_s": 0.18, "mean_spins_with_what_they_induce_μB": {"Mn": 4.97}, "chief_couplings": [{"pair": "Mn–Mn", "distance_Å": 3.5, "neighbours": 1, "spins": "parallel", "J_meV": 8.9}, {"pair": "Mn–Mn", "distance_Å": 5.26, "neighbours": 1, "spins": "opposed", "J_meV": -31.3}, {"pair": "Mn–Mn", "distance_Å": 7.17, "neighbours": 2, "spins": "opposed", "J_meV": -0.06}, {"pair": "Mn–Mn", "distance_Å": 8.77, "neighbours": 1, "spins": "opposed", "J_meV": -0.15}]}, "structure": {"cell": {"a": 7.169, "b": 9.888, "c": 10.037, "alpha": 99.16, "beta": 89.65, "gamma": 104.86}, "sites": [["Mn", "2i", 0.2184, 0.1215, 0.4778], ["C", "2i", -0.0653, 0.6551, 0.8633], ["C", "2i", 0.045, 0.2454, 0.2247], ["C", "2i", 0.0705, 0.8921, 0.8145], ["C", "2i", 0.0325, 0.6953, 0.9879], ["C", "2i", 0.1758, 0.4064, 0.4157], ["C", "2i", 0.175, 0.9309, 0.9373], ["C", "2i", 0.153, 0.8313, 0.0242], ["C", "2i", 0.2683, 0.4452, 0.5494], ["C", "2i", 0.3071, 0.0766, 0.9748], ["C", "2i", 0.2979, 0.5832, 0.6184], ["C", "2i", 0.3965, 0.374, 0.7274], ["C", "2i", 0.3758, 0.615, 0.7493], ["C", "2i", 0.4251, 0.5084, 0.8044], ["N", "2i", 0.0525, 0.8984, 0.4145], ["N", "2i", 0.1117, 0.8004, 0.3633], ["N", "2i", 0.136, 0.2774, 0.354], ["N", "2i", 0.1671, 0.705, 0.3138], ["N", "2i", 0.3187, 0.3421, 0.6026], ["N", "2i", 0.3791, 0.063, 0.6303], ["N", "2i", 0.4271, 0.0862, 0.33], ["N", "2i", 0.4755, 0.9881, 0.6481], ["H", "2i", 0.1581, 0.451, 0.1647], ["H", "2i", 0.0813, 0.9684, 0.7465], ["H", "2i", 0.0144, 0.6213, 0.0589], ["H", "2i", 0.1385, 0.4911, 0.3728], ["H", "2i", 0.2395, 0.1568, 0.9495], ["H", "2i", 0.2276, 0.8614, 0.1223], ["H", "2i", 0.2601, 0.663, 0.5693], ["H", "2i", 0.3454, 0.0993, 0.0825], ["H", "2i", 0.4404, 0.0856, 0.9193], ["H", "2i", 0.5118, 0.4706, 0.0943], ["H", "2i", 0.4369, 0.2885, 0.7655], ["H", "2i", 0.3983, 0.7211, 0.8056]], "relaxed_in": "r²SCAN+rVV10", "starting_structure": "a measured one from the Crystallography Open Database"}, "ground_state": {"method": "r²SCAN+rVV10", "program": "dft", "energy_above_hull_meV_per_atom": 265, "magnetic_order": "antiferromagnetic"}, "notes_on_the_results": {"notes": ["In this calculation it is an insulator. Its k-mesh is coarser than usual, since the response on the usual one is too large for what a run is given here, so the couplings are less well converged.", "All of one atom's couplings add up to: Mn +40.6 meV. In such a sum each counts as positive where it favours this order. The model fades them out between 7 and 14 Å, and each sum is of the faded ones, though the chief couplings are given whole. In the model, parallel spins lie 32 meV per spin above this order, with the structure held.", "In the model this order is stable against every small turn, so no spiral, canting or other order lies lower.", "In one direction its order has next to no stiffness, since its layers or chains are hardly coupled or since couplings cancel, and a lone layer or chain of such spins never quite orders. So the Monte Carlo's figure is only an estimate: the temperature at which the order spreads across the finite sample that was simulated, or across one of its layers. Whether and where the real crystal orders would depend on its anisotropy and on quantum fluctuations, which are left out.", "The response is on a k-mesh of 18 points, with a smearing of 0.05 eV.", "For Cr, Mn, Fe and Ni, r²SCAN's couplings are usually too strong (judging by Alaei et al., arXiv:2504.15764). Classical spins order too low, which partly hides that in the temperature.", "The remaining notes are on the crystal's structure and ground state.", "The crystal's relaxation moved far from the starting structure.", "Its volume ends 8% smaller than in the measured structure from which it began. The calculation leaves out thermal and zero-point expansion."]}, "run_times": {"this_property": ["r²SCAN single point (136 atoms, 18 k-points, spin-polarised, light settings): 42 s on 16 vCPUs (AMD EPYC).", "r²SCAN single point with exchange couplings (136 atoms, 18 k-points, spin-polarised): 5.2 min on 16 vCPUs (Intel Xeon).", "UppASD, classical Heisenberg Monte Carlo temperature scan with the model's ground state and spin waves (4 spins and 76 couplings per cell, supercells of some thousands of spins): 2.9 min on 2 vCPUs (AMD EPYC).", "UppASD, classical Heisenberg Monte Carlo temperature scan with the model's ground state and spin waves, repeated with runs 16 times as long (4 spins and 76 couplings per cell, supercells of some thousands of spins): 16 min on 4 vCPUs (AMD EPYC).", "Together these used 2.7 vCPU-hours."]}}